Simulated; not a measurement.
{"formula": "PuOs2", "space_group": "Fd-3m", "property": "Bader charges", "method": {"name": "r²SCAN, with Bader's analysis of the density", "program": "our DFT code", "known_error": "In our tests on over 100 crystals, our DFT code's and VASP's mean charges of an element differed by 0.01 e in the median, and by about 0.3 e at most, in perchlorates, where our DFT code's match a calculation with all the electrons."}, "notes": ["A Bader charge is not an oxidation state: in a salt it's usually smaller, and in an alloy it also counts how the atoms share the space.", "Our own script averages the atoms' charges, and gives any maximum of the density on a bond between two like atoms of a non-metal or metalloid to those atoms.", "Electrons between the atoms, as in an electride, count as an atom's unless the density has a maximum there.", "The values leave out spin–orbit coupling.", "The remaining notes are on the crystal's structure and ground state.", "A real form can lie above another if it is made at high pressure or temperature. DFT can also misrank two forms, as r²SCAN puts rutile above anatase, and hcp Co above bcc.", "A partly filled 5f shell has several states in r²SCAN, and a calculation can end in one that is up to 0.1 eV per atom above the lowest, with another gap and another ranking of the magnetic orders. In our tests, r²SCAN's volumes for metals with moments on plutonium ran from 6% too small to 10% too large.", "The ground state's moments on plutonium are the spins alone, without the orbital moments that spin–orbit coupling brings. The real moments on plutonium, and their order, may be quite different, and in many such metals they vanish.", "DFT can miss strong correlation in the 5f bands of plutonium, so the real states at the Fermi level may be quite different.", "r²SCAN can give a metal moments that are too large, or that the real one lacks, and can choose the wrong order."], "caution": "The crystal's structure or ground state is in some doubt; see the notes after the results.", "values": {"mean_charges_e": {"Pu": 1.32, "Os": -0.66}, "mean_basin_volumes_Å3": {"Pu": 17.9, "Os": 18.1}}, "structure": {"origin_choice": 2, "cell": {"a": 7.564}, "sites": [["Pu", "8a", 0.125, 0.125, 0.125], ["Os", "16d", 0.5, 0.5, 0.5]], "relaxed_in": "r²SCAN", "starting_structure": "a measured one from the Crystallography Open Database"}, "ground_state": {"method": "r²SCAN", "program": "our DFT code", "energy_above_hull_meV_per_atom": 44, "magnetic_order": "ferrimagnetic"}, "repeats": [{"of": "Bader's analysis", "report": ["The program critic2 divided VASP's r²SCAN density of our DFT code's structure among the atoms by Bader's method.", "Bader charges, in e, as each element's mean: Pu +1.32 and Os −0.66."]}], "notes_on_the_results": {"notes": ["The remaining notes are on the crystal's structure and ground state.", "The crystal lies 44 meV per atom above another structure of this formula, in space group P6_3/mmc.", "Spin–orbit coupling takes the ground state's density of states at the Fermi level from 1.88 to 1.48 per eV per atom. So large a change may come from a sharp peak, and is then unreliable."]}, "run_times": {"this_property": ["Our DFT code, r²SCAN single point with Bader charges (6 atoms, 9×9×9 k-mesh, spin-polarised): 29 s on 4 vCPUs (AMD EPYC)."]}}